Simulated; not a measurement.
{"formula": "NaFeCl5", "space_group": "C2/c", "property": "effective masses", "method": {"name": "r²SCAN+U+rVV10 without spin–orbit coupling or phonons, as the bare bands' conductivity masses, averaged over each edge's carriers at 300 K", "program": "The DFT code and BoltzTraP2 26.3.1"}, "notes": ["A carrier's mass is the harmonic mean over directions.", "The distance to the next band is the least at one k-point, among the states within 0.1 eV of the edge.", "The moments are held in their order, which a real crystal may have lost at 300 K. Another order, even of nearly the same energy, can halve or double a heavy mass.", "These masses can depend strongly on the U, and with the same U two codes differed by a quarter in one of our tests. Real carriers in such a crystal may hop as small polarons, which are left out.", "The remaining notes are on the crystal's structure and ground state.", "In our tests on five chlorides and bromides, the gap in r²SCAN with a U was up to 1.5 eV too narrow.", "r²SCAN+U+rVV10 can choose the wrong magnetic order, or give one to a crystal that really has none."], "caution": "Some of these results are doubtful; see the notes after them.", "values": {"electron_mass_mₑ": 9.0, "electron_masses_by_direction_mₑ": {"at 3° from a": 4.6, "along b": 13, "at 3° from the normal to the ab plane": 24}, "electron_density_of_states_mass_mₑ": 6.2, "effective_density_of_conduction_states_at_300_K_per_cm3": 3.8e+20, "distance_to_the_next_conduction_band_of_its_spin_eV": 0.0, "hole_mass_mₑ": 3.9, "hole_masses_by_direction_mₑ": {"at 3° from [10−1]": 2.0, "along b": 6.5, "at 14° from [101]": 7.7}, "hole_density_of_states_mass_mₑ": 6.3, "effective_density_of_valence_states_at_300_K_per_cm3": 3.9e+20, "distance_to_the_next_valence_band_of_its_spin_eV": 0.0}, "structure": {"cell": {"a": 7.442, "b": 10.237, "c": 9.046, "beta": 108.98}, "sites": [["Na", "4e", 0, 0.3774, 0.25], ["Fe", "4a", 0, 0, 0], ["Cl", "4e", 0, 0.1011, 0.25], ["Cl", "8f", 0.1191, 0.1881, 0.6185], ["Cl", "8f", 0.1999, 0.426, 0.9568]], "relaxed_in": "r²SCAN+U+rVV10 (U = 2.5 eV on Fe)", "starting_structure": "a calculated one from the Alexandria database"}, "ground_state": {"method": "r²SCAN+U+rVV10", "program": "dft", "energy_above_hull_meV_per_atom": 125, "magnetic_order": "antiferromagnetic"}, "notes_on_the_results": {"notes": ["The gap of these bands, 0.37 eV, is well under HSE06's, 1.09, but HSE06 can overstate the gaps of such compounds, so either may be the nearer.", "The real crystal may be a metal, without these band edges.", "The magnetic cell is twice as large as the crystal's primitive cell. That folds the bands, so the next band can be the same one, brought from another wavevector."], "on_the_method": {"known_error": "We have no test on magnets or on bands as narrow as its electrons' and holes', whose masses depend strongly on the functional and the U, and whose real carriers often hop as small polarons."}}, "run_times": {"this_property": ["r²SCAN+U+rVV10 single point with band energies, 6 runs (28 atoms, 60 k-points, spin-polarised): from 68 s (bands at 32 k-points) to 4.8 min (bands at 320 k-points) on 16 vCPUs (Intel Xeon), summing to 18 min.", "BoltzTraP2, band interpolation and Boltzmann transport (28 atoms, 26 bands, 539 irreducible k-points): 30 s on 4 vCPUs (AMD EPYC).", "Together these used 4.7 vCPU-hours."]}}